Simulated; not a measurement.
{"formula": "Ag5(BF4)F4", "space_group": "I-4", "property": "second-order optical susceptibility", "method": {"name": "r²SCAN perturbation theory to third order, for the electrons at low frequency with the ions held", "program": "The DFT code, with our own scripts for the figures over directions", "known_error": "In our tests on CdTe, ZnGeP₂, GaAs and ZnO, whose gaps in r²SCAN are under 1.5 eV, the largest entries were 1.2, 1.2, 1.35 and 3.2 times those measured with infrared light (ZnO's by Zu et al., arXiv:2304.14532), and a smaller entry was far rougher."}, "notes": ["The response has local fields but no excitons, and keeps r²SCAN's own gap, which is about 1.1 eV on its k-mesh, though a mesh can miss the band edges.", "d is half of χ⁽²⁾, in Voigt's notation with x, y and z along a, b and c. Symmetry, and Kleinman's at low frequency, gives the entries that aren't listed, and all change sign in the inverted crystal.", "A powder's d is Kurtz and Perry's root mean square over orientations, which ignores phase matching. The largest d is a size, without its sign.", "Miller's ratio is the powder's d over the cube of the mean linear susceptibility.", "The remaining notes are on the crystal's structure and ground state.", "r²SCAN puts Cu's and Ag's filled d levels too high, so such a compound's gap is typically 1 to 2 eV too narrow, and can close."], "caution": "The crystal's structure or ground state is in some doubt; see the notes after the results.", "structure": {"cell": {"a": 6.913, "c": 8.587}, "sites": [["Ag", "2a", 0, 0, 0], ["Ag", "8g", 0.1287, 0.2877, 0.608], ["B", "2c", 0, 0.5, 0.25], ["F", "8g", 0.0031, 0.6673, 0.3414], ["F", "8g", 0.1268, 0.2832, 0.8854]], "relaxed_in": "r²SCAN", "starting_structure": "a calculated one from the Alexandria database"}, "values": {"powder_d_pm_per_V": 2.07, "largest_d_with_pump_and_harmonic_polarised_alike_pm_per_V": 2.83, "light_polarised_for_that_d": "at θ = 55° from z and φ = −28° from x", "d_pm_per_V": {"d14": 2.03, "d31": -1.37}, "refractive_indices_for_light_polarised": {"across c": 1.751, "along c": 1.737}, "miller_ratio_pm_per_V": 0.24}, "ground_state": {"method": "r²SCAN", "program": "dft", "energy_above_hull_meV_per_atom": 88, "magnetic_order": "none"}, "notes_on_the_results": {"notes": ["The remaining notes are on the crystal's structure and ground state.", "In a separate calculation of its elastic constants at 0 K, a strain lowered the structure's energy, so it came out mechanically unstable. These values are for it undistorted."]}, "run_times": {"this_property": ["r²SCAN DFPT Raman tensors and χ⁽²⁾ with their ground state (14 atoms, 4×4×4 k-mesh, 5×5×5 k-mesh for the density and further k-points of its own for the field's response): 4.4 min on 16 vCPUs (Intel Xeon)."]}}